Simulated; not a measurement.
{"formula": "Cu2HgGeTe2Se2", "space_group": "C2", "property": "surface energy and work function", "of": {"face": "(0 0 1)", "termination": "half a plane of Hg, with Te at 0.69 Å beneath it as cut"}, "method": {"name": "r²SCAN+rVV10 on a slab", "program": "dft", "known_error": "In our r²SCAN tests, work functions were 0.2 eV too low on average and up to 0.7 (37 faces of 16 crystals), and five elements' mean surface energies within 21% of measurement; compounds' are untested."}, "notes": ["The surface stress is rough: in our test on one face of a metal, it went from 0.8 to 1.9 N/m with the mesh and the thickness.", "The cut leaves half of one plane on each side, and a face that ends in a whole plane can have very different values.", "The cut breaks 5.2 Cu–Te (2.56 Å), 2.6 Hg–Se (2.71 Å) and 2.6 Hg–Te (2.80 Å) bonds per nm², for the two new faces together.", "The slab is bare and stoichiometric. A learned potential (PET-OMat) chose its cut and starting positions, from which r²SCAN+rVV10 relaxed it. A reconstruction may have been missed, and no other thickness was tried.", "The values leave out spin–orbit coupling.", "The remaining notes are on the crystal's structure and ground state.", "r²SCAN+rVV10 puts Cu's and Ag's filled d levels too high, so such a compound's gap is typically 0.6 to 1.1 eV too narrow, and can close."], "caution": "Some of these results are doubtful; see the notes after them.", "values": {"surface_energy_J_per_m2": 0.5, "work_function_eV": null, "tensile_surface_stress_averaged_over_directions_N_per_m": 0.3, "outer_atoms_move_out_from_slab_middle_A": {"Hg": -1.19}}, "structure": {"cell": {"a": 12.838, "b": 5.965, "c": 5.95, "beta": 116.75}, "sites": [["Cu", "4c", 0.2498, 0, 0.2773], ["Hg", "2a", 0, 0.5035, 0], ["Ge", "2b", 0, 0.0315, 0.5], ["Te", "4c", 0.1416, 0.7773, 0.8699], ["Se", "4c", 0.134, 0.2424, 0.3976]], "relaxed_in": "r²SCAN+rVV10", "starting_structure": "a calculated one from the Open Quantum Materials Database", "slab": {"atoms": 48, "thickness_A": 15.9, "surface_cell": {"a": 5.96, "b": 12.84, "gamma": 90.0}}}, "ground_state": {"method": "r²SCAN+rVV10", "program": "dft", "energy_above_hull_meV_per_atom": 20, "magnetic_order": "none"}, "notes_on_the_results": {"notes": ["The crystal has next to no gap, but the slab has one of 0.54 eV, and its Fermi level is taken at the middle of that. So its levels are unreliable, and aren't given as values.", "Relaxing moves Hg atoms by up to 1.2 Å, so the values are of a face that has rearranged, and may no longer end as it was cut."]}, "run_times": {"this_property": ["The learned potential PET-OMat, first guess at the structure, which DFT may not use (8 atoms): 9 s on 4 vCPUs (AMD EPYC).", "The learned potential PET-OMat, screening and relaxations of candidate slabs, 3 runs (at most 112 atoms): from 59 s (1 face) to 5.2 min (15 faces) on 16 vCPUs (AMD EPYC), summing to 7.4 min.", "r²SCAN+rVV10 relaxation in a fixed cell, 4 runs (cell with vacuum): from 2.2 min (24 atoms, 49 k-points, 7 steps) to 6.0 min (48 atoms, 24 k-points, 8 steps) on 16 vCPUs, summing to 15 min.", "r²SCAN+rVV10 single point, 2 runs: 5 s (8 atoms, 1,200 k-points) and 6 s (24 atoms, 100 k-points, cell with vacuum) on one H100 GPU.", "r²SCAN+rVV10 single point, 6 runs: from 79 s (8 atoms, 1,040 k-points) to 4.5 min (48 atoms, 40 k-points, cell with vacuum) on 16 vCPUs (AMD EPYC), summing to 17 min.", "r²SCAN+rVV10 single point with band energies (24 atoms, 100 k-points, bands at 28 k-points, cell with vacuum): 7 s on one H100 GPU.", "r²SCAN+rVV10 single point with band energies, 2 runs (48 atoms, cell with vacuum): 4.3 min (50 k-points, bands at 18 k-points) and 5.6 min (40 k-points, bands at 17 k-points) on 16 vCPUs (AMD EPYC).", "Together these used 13 vCPU-hours and 19 s of an H100.", "These runs were for 4 cuts of its faces together."]}}